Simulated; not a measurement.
{"formula": "K4OsO4", "space_group": "C2/m", "property": "Mössbauer parameters", "of": {"nucleus": "189Os"}, "method": {"name": "r²SCAN", "program": "dft", "known_error": "These runs use the DFT code's usual PAW data, as the ground state did."}, "notes": ["The parameters are for atoms at rest. Velocities are for the γ ray of 36.2 keV. The coupling is eQVzz, for the ground level's tabulated quadrupole moment Q of +860 mb (Stone, IAEA, INDC(NDS)-0833, 2021).", "The hyperfine field rests on the calculated magnetic order, leaves out its orbital and dipolar parts, which can be as large, and isn't given as a value. It has hardly been tested at this nucleus, and may be several times off.", "The isomer shift is against a source of ¹⁸⁹Ir, from the density at the nucleus by a straight line that is fitted to the measured shifts of 5 sites. So few sites, none of them in an alloy, make the known error itself unsure, and three of them are complex ions, which we calculated in salts of our own choice. We haven't compared this nucleus's calculated couplings with measured ones.", "Spin–orbit coupling is left out, which can move the gradients at and beside Os. In our tests it moved some heavy elements' by next to nothing, and Bi's in Bi₂Se₃ by over half.", "The gradients are those of the magnetic state, whose order, uneven filling of the orbitals or slight distortion can give a site a gradient or an asymmetry that the structure's symmetry forbids.", "The gradient at Os depends on how its open d shell is filled, which spin–orbit coupling, left out here, can change. In our tests on four salts of Fe with nearly degenerate d orbitals, the splittings were mostly 1.6 to 3 times too large.", "The remaining notes are on the crystal's structure and ground state.", "The magnetic orders were compared without spin–orbit coupling, which is strong on Os, and can change which is lowest.", "r²SCAN can choose the wrong magnetic order, or give one to a crystal that really has none."], "caution": "The crystal's structure or ground state is in some doubt; see the notes after the results.", "structure": {"cell": {"a": 9.222, "b": 6.278, "c": 6.153, "beta": 106.29}, "sites": [["K", "4i", 0.1922, 0, 0.5836], ["K", "4i", 0.3774, 0, 0.1359], ["Os", "2a", 0, 0, 0], ["O", "8j", 0.1077, 0.2128, 0.199]], "relaxed_in": "r²SCAN", "starting_structure": "a calculated one, made by putting other elements into a structure from the Materials Project or the Crystallography Open Database and relaxing it with the learned potential PET-OMat"}, "values": {"sites": {"Os": {"isomer_shift_mm_per_s": -2.11, "quadrupole_coupling_mm_per_s": 22.26, "Vzz_1e21_V_per_m2": 31.3, "asymmetry": 0.04, "Vzz_axis": "at 89° to its shortest bond (to O)", "contact_hyperfine_field_T": null}}}, "ground_state": {"method": "r²SCAN", "program": "dft", "energy_above_hull_meV_per_atom": 11, "magnetic_order": "antiferromagnetic"}, "notes_on_the_results": {"notes": ["At Os the calculation gives a contact hyperfine field of size 21.6 T.", "By Löwdin's projections in the DFT code, Os's d orbitals hold 6.07 electrons, and dxy + dx²−y² − (dxz + dyz)/2 − dz² is −1.19, with z along the axis of Vzz. These counts move charge from anions to cations, so they compare only between sites with like neighbours, and to about 0.03 electron. A positive imbalance makes Vzz more positive, but uneven p orbitals, which aren't counted, often outweigh it.", "The remaining notes are on the crystal's structure and ground state.", "The crystal lies 11 meV per atom above another structure of this formula, one built by analogy with a form of Rb₄OsO₄, in space group I4/m.", "Without a U, the gap in r²SCAN of a compound with moments on an open d shell can be several times too narrow."]}, "run_times": {"this_property": ["r²SCAN single point with electric field gradients (18 atoms, 120 k-points, spin-polarised): 22 s on 16 vCPUs (Intel Xeon).", "r²SCAN single point (18 atoms, 120 k-points, spin-polarised): 54 s on 16 vCPUs (Intel Xeon).", "Together these used 20 vCPU-minutes."]}}